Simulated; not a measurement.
{"formula": "TaCoGa2", "space_group": "P4/mmm", "property": "relaxed structure and formation energy", "method": {"name": "r²SCAN", "program": "dft", "known_error": "On magnetic metals in our tests, it missed measured formation enthalpies by 0.08 eV per atom and volumes by 2% on average. Its competing phases and elements may have used any of our builds. Put on one zero, their energies agreed within 0.13 meV per atom in nine of ten, but about one magnetic run in fifty ended in another state."}, "notes": ["A learned potential took the relaxation's first steps, and DFT finished it. No distortion of lower symmetry was looked for, except any that an order of spins or orbitals brings, so the crystal may be unstable against one.", "The values with spin–orbit coupling rest on a further run, with no atom moved and the spins started along c. All the others leave it out.", "The hull is built from a list of measured and predicted phases of these elements, in the same method. Most of those were relaxed by a learned potential and then loosely by DFT, which in a few left the potential's cell as it was.", "In our tests the cohesive energies of 22 transition metals missed by 0.4 eV per atom on average, and a compound carries its elements' errors in proportion.", "The states at the Fermi level are averaged over about 0.1 eV.", "The formation energy is relative to bcc Ta, ferromagnetic fcc Co (lower in r²SCAN than its usual form) and α-Ga.", "Our list of phases has no other structure of this formula, so none was compared.", "r²SCAN puts the magnetic metals Cr, Fe and Co too low in energy beside many of their compounds, so one that has been made can seem unstable, most of all where that element is among its competing phases. In our tests, the formation energies of CoSb, Co₂P, Zr₂Co, HfCo₂, FeGe, FeSi and Cr₃Si lay about 0.1 to 0.2 eV per atom above measured ones, but those of Pt's alloys with Cr or Fe (CrPt₃, FePt, FePt₃ and Fe₃Pt) lay about as far below.", "r²SCAN can give a metal moments that are too large, or that the real one lacks, and can choose the wrong order."], "structure": {"cell": {"a": 2.882, "c": 6.699}, "sites": [["Ta", "1a", 0, 0, 0], ["Co", "1b", 0, 0, 0.5], ["Ga", "2h", 0.5, 0.5, 0.2927]], "relaxed_in": "r²SCAN", "before_relaxation": {"source": "a calculated one from the Alexandria database", "space_group": "P4/mmm", "cell": {"a": 2.901, "c": 6.768}, "sites": [["Ta", "1a", 0, 0, 0], ["Co", "1b", 0, 0, 0.5], ["Ga", "2h", 0.5, 0.5, 0.2903]]}}, "values": {"formation_energy_eV_per_atom": -0.186, "energy_above_hull_meV_per_atom": 109, "cohesive_energy_eV_per_atom": 4.78, "band_gap_eV": 0.0, "states_at_fermi_level_per_eV_per_atom": 0.34, "unenhanced_sommerfeld_coefficient_mJ_per_K2_per_mol_of_atoms": 0.81, "density_g_per_cm3": 11.32, "volume_Å3_per_atom": 13.91, "magnetic_order": "antiferromagnetic", "kind_of_order_is_decided_in_this_method": true, "net_moment_μB_per_formula_unit": 0.0, "formation_energy_with_spin_orbit_eV_per_atom": -0.185, "band_gap_with_spin_orbit_eV": 0.0, "states_at_fermi_level_with_spin_orbit_per_eV_per_atom": 0.35, "dimensions_of_bonding": 3, "is_polar": false, "nearest_neighbours_Å": {"Co–Ga": 2.47, "Ta–Ga": 2.83}, "neighbours": {"Ta": "8 Ga at 2.83 Å and 4 Ta at 2.88 Å [cuboctahedron]", "Co": "8 Ga at 2.47 Å and 4 Co at 2.88 Å [distorted cuboctahedron]", "Ga": "4 Co at 2.47 Å, 5 Ga (1 at 2.78 and 4 at 2.88 Å) and 4 Ta at 2.83 Å"}, "shortest_distances_of_other_pairs_Å": {"Ta–Co": 3.35}, "lowest_mixture_of_other_formulas": [{"formula": "Ta2CoGa3", "space_group": "P6_3/mmc", "share_of_atoms": 0.6, "formation_energy_eV_per_atom": -0.306, "structure_is_from": "Alexandria"}, {"formula": "CoGa3", "space_group": "P4_2/mnm", "share_of_atoms": 0.2, "formation_energy_eV_per_atom": -0.187, "structure_is_from": "the Materials Project"}, {"formula": "Co2TaGa", "space_group": "Fm-3m", "share_of_atoms": 0.2, "formation_energy_eV_per_atom": -0.37, "structure_is_from": "the Materials Project"}], "energy_above_that_mixture_meV_per_atom": 109}, "run_times": {"relaxation_and_ground_state": ["The learned potential PET-OMat, first guess at the structure, which DFT may not use (4 atoms): 6 s on 4 vCPUs (AMD EPYC).", "r²SCAN single point, 6 runs: from 7 s (4 atoms, 192 k-points, spin-polarised) to 25 s (8 atoms, 288 k-points, spin-polarised, light settings) on 4 vCPUs (Intel Xeon), summing to 90 s.", "r²SCAN single point, 3 runs (spin-polarised): from 11 s (8 atoms, 720 k-points) to 30 s (8 atoms, 1,944 k-points) on 16 vCPUs (Intel Xeon), summing to 54 s.", "r²SCAN relaxation (4 atoms, 648 k-points, spin-polarised, 6 steps): 13 s on 4 vCPUs (Intel Xeon).", "r²SCAN relaxation, 3 runs (spin-polarised): from 13 s (8 atoms, 360 k-points, 6 steps) to 25 s (4 atoms, 3,888 k-points, 6 steps) on 16 vCPUs (Intel Xeon), summing to 54 s.", "r²SCAN single point, 2 runs (8 atoms, 288 k-points, spin-polarised, light settings): 29 to 33 s each on 4 vCPUs (Intel Xeon).", "r²SCAN single point with band energies (8 atoms, 1,944 k-points, bands at 213 k-points, spin-polarised): 37 s on 16 vCPUs (Intel Xeon).", "r²SCAN single point with density of states (8 atoms, 200 k-points, 1,600-point k-mesh for the density of states, spin-polarised): 25 s on 16 vCPUs (Intel Xeon).", "r²SCAN+SOC single point with density of states (8 atoms, 200 k-points, 1,600-point k-mesh for the density of states): 30 s on 16 vCPUs (Intel Xeon).", "Together these used 65 vCPU-minutes."]}}